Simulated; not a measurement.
{"formula": "FeNi3Zn2", "space_group": "P4/mmm", "property": "altermagnetism and spin splitting", "method": {"name": "r²SCAN", "program": "dft", "known_error": "Its classing of a given order agreed with a second analysis for all 137 antiferromagnets in our tests, so it is as sure as the calculated order and structure."}, "notes": ["These values belong to the calculated collinear order, which may well not be the real one, and another order would have others.", "The remaining notes are on the crystal's structure and ground state.", "r²SCAN puts the magnetic metals Cr, Fe and Co too low in energy beside many of their compounds, so one that has been made can seem unstable, most of all where that element is among its competing phases.", "r²SCAN can give a metal moments that are too large, or that the real one lacks, and can choose the wrong order."], "caution": "The crystal's structure or ground state is in some doubt; see the notes after the results.", "values": {"is_altermagnet": false, "largest_spin_moment_within_a_sphere_μB": 3.09}, "structure": {"cell": {"a": 2.629, "c": 9.979}, "sites": [["Fe", "1a", 0, 0, 0], ["Ni", "1d", 0.5, 0.5, 0.5], ["Ni", "2h", 0.5, 0.5, 0.164], ["Zn", "2g", 0, 0, 0.334]], "relaxed_in": "r²SCAN", "starting_structure": "a calculated one from the Alexandria database"}, "ground_state": {"method": "r²SCAN", "program": "dft", "energy_above_hull_meV_per_atom": 23, "magnetic_order": "antiferromagnetic", "kind_of_order_is_decided_in_this_method": false}, "notes_on_the_results": {"notes": ["In the calculated order, spins are parallel out to 6.19 Å, and opposed in all of the Ni2–Ni2 pairs at 6.71 Å and in none at 6.73 Å. An element's sites are numbered as they come in the structure. The real crystal's pattern can be another.", "It isn't an altermagnet, since a translation takes one spin's atoms to the other's, which makes the two spins' bands the same at every k-point. None of the orders that were searched is one.", "The remaining notes are on the crystal's structure and ground state.", "The magnetic order is undecided, since the lowest states are too close to rank with confidence."]}}